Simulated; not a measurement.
{"formula": "Zr2Ni3Zn9", "space_group": "C2/c", "property": "plasma frequency and Fermi velocity", "method": {"name": "r²SCAN", "program": "The DFT code and BoltzTraP2 26.3.1", "known_error": "In our tests on 28 metals, its plasma frequencies missed the measured ones by 13% in the median and were mostly too high, most of all in the magnets Fe and FeSn, at 1.7 and 2.6 times the measured."}, "notes": ["BoltzTraP2 interpolated the bands from 8621 irreducible k-points. The sums over the Fermi surface are at 300 K, without spin–orbit coupling. The plasma frequency is Drude's, unscreened. All electrons are taken to have one mean free path λ, which isn't calculated. Correlations that make electrons heavier are left out."], "values": {"plasma_frequency_eV": 2.47, "rms_fermi_velocity_1e5_m_per_s": 2.93, "resistivity_times_mean_free_path_1e-16_ohm_m2": 26.1, "lowest_plasma_frequency_eV": 2.22, "highest_plasma_frequency_eV": 2.71, "resistivity_times_mean_free_path_along_best_axis_1e-16_ohm_m2": 22.2, "resistivity_times_mean_free_path_along_worst_axis_1e-16_ohm_m2": 30.3}, "structure": {"cell": {"a": 12.622, "b": 7.089, "c": 9.922, "beta": 115.79}, "sites": [["Zr", "8f", 0.167, 0.0788, 0.2422], ["Ni", "4c", 0.25, 0.25, 0], ["Ni", "8f", 0.0879, 0.2238, 0.5012], ["Zn", "4e", 0, 0.3441, 0.25], ["Zn", "8f", 0.0576, 0.0965, 0.9148], ["Zn", "8f", 0.1005, 0.4178, 0.057], ["Zn", "8f", 0.1124, 0.3156, 0.7442], ["Zn", "8f", 0.2191, 0.4142, 0.4275]], "relaxed_in": "r²SCAN", "starting_structure": "a calculated one from the Alexandria database"}, "ground_state": {"method": "r²SCAN", "program": "dft", "energy_above_hull_meV_per_atom": 32, "magnetic_order": "none"}, "notes_on_the_results": {"notes": ["The plasma frequency is 2.71 eV at 4° from a, 2.45 along b and 2.22 at 4° from the normal to the ab plane, with a root mean square of 2.47. On their own k-mesh, these sums have 0.39 states per eV and atom at the Fermi level.", "The resistivity times λ is 22.2 × 10⁻¹⁶ Ω m² along a, 27.1 along b and 30.3 normal to the ab plane, with a harmonic mean of 26.1."]}, "run_times": {"this_property": ["r²SCAN single point with band energies, 25 runs (28 atoms, 144 k-points): from 38 s (bands at 58 k-points) to 6.5 min (bands at 784 k-points) on 16 vCPUs, summing to 85 min.", "BoltzTraP2, band interpolation and Boltzmann transport, 4 runs (28 atoms, 10 bands): from 2 s (58 irreducible k-points) to 7 s (1,077 irreducible k-points) on 4 vCPUs (AMD EPYC), summing to 16 s.", "BoltzTraP2, band interpolation and Boltzmann transport, 2 runs (28 atoms, 10 bands): 34 s (3,174 irreducible k-points) and 4.3 min (8,621 irreducible k-points) on 32 vCPUs (AMD EPYC).", "Together these used 25 vCPU-hours."]}}